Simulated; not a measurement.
{"formula": "TlNpSe2Cl", "space_group": "P2_1/m", "property": "Bader charges", "method": {"name": "r²SCAN+rVV10, with Bader's analysis of the density", "program": "our DFT code", "known_error": "In our tests on over 100 crystals, our DFT code's and VASP's mean charges of an element differed by 0.01 e in the median, and by about 0.3 e at most, in perchlorates, where our DFT code's match a calculation with all the electrons."}, "notes": ["Sites are numbered by element in the order of the structure's list, and are given only where an element's atoms differ by 0.05 e or more.", "A Bader charge is not an oxidation state: in a salt it's usually smaller, and in an alloy it also counts how the atoms share the space.", "Our own script averages the atoms' charges, and gives any maximum of the density on a bond between two like atoms of a non-metal or metalloid to those atoms.", "The values leave out spin–orbit coupling.", "The remaining notes are on the crystal's structure and ground state.", "A partly filled 5f shell has several states in r²SCAN, and a calculation can end in one that is up to 0.1 eV per atom above the lowest, with another gap and another ranking of the magnetic orders.", "The ground state's moments on neptunium are the spins alone, without the orbital moments that spin–orbit coupling brings. The real moments on neptunium, and their order, may be quite different, or they may vanish.", "r²SCAN puts the filled 5f levels of neptunium too high and the empty ones too low, so the real gap may be much wider than r²SCAN's.", "With spin–orbit coupling a gap in r²SCAN+rVV10 is usually too narrow, so it needn't be nearer the real one than the gap without.", "r²SCAN+rVV10 can choose the wrong magnetic order, or give one to a crystal that really has none."], "caution": "The crystal's structure or ground state is in some doubt; see the notes after the results.", "values": {"mean_charges_e": {"Tl": 0.65, "Np": 1.97, "Se": -0.99, "Cl": -0.66}, "charges_of_unlike_sites_e": {"Se1": -0.96, "Se2": -1.01}, "mean_basin_volumes_Å3": {"Tl": 31.0, "Np": 20.1, "Se": 33.7, "Cl": 33.7}}, "structure": {"cell": {"a": 8.747, "b": 4.145, "c": 8.922, "beta": 105.93}, "sites": [["Tl", "2e", 0.1884, 0.25, 0.2531], ["Np", "2e", 0.685, 0.25, 0.164], ["Se", "2e", 0.1165, 0.25, 0.8756], ["Se", "2e", 0.5402, 0.25, 0.8312], ["Cl", "2e", 0.7968, 0.25, 0.4625]], "relaxed_in": "r²SCAN+rVV10", "starting_structure": "a calculated one from the Alexandria database"}, "ground_state": {"method": "r²SCAN+rVV10", "program": "our DFT code", "energy_above_hull_meV_per_atom": 64, "magnetic_order": "antiferromagnetic"}, "notes_on_the_results": {"notes": ["The basins leave out 2% of the cell, where the density is under 0.001 electrons per bohr³.", "The remaining notes are on the crystal's structure and ground state.", "The crystal's relaxation moved far from the starting structure.", "The ground state's band edges weren't searched for again with spin–orbit coupling, so its gap with that may be too wide."]}, "run_times": {"this_property": ["Our DFT code, r²SCAN+rVV10 single point with Bader charges (20 atoms, 72 k-points, spin-polarised): 6.8 min on 16 vCPUs (AMD EPYC)."]}}